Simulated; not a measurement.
{"formula": "KLiTiS3", "space_group": "C2/c", "property": "spin–orbit splittings at the band edges", "method": {"name": "r²SCAN with spin–orbit coupling", "program": "dft", "known_error": "In our tests on 11 semiconductors with no atom heavier than tellurium, r²SCAN's split-off energies were typically 5% under the measured ones (in Carrier and Wei, arXiv:cond-mat/0403409), while its gaps are usually too narrow, and its spin splittings have had only one test against measurement (Sakano et al., arXiv:1205.3005)."}, "notes": ["The bands, and so the gap, were made self-consistent with spin–orbit coupling, with no atom moved.", "The crystal has an inversion, which with time reversal keeps every level twofold, so no band's spins are split.", "The remaining notes are on the crystal's structure and ground state.", "The gap in r²SCAN is typically 20 to 30% too narrow, by our tests."], "structure": {"cell": {"a": 6.657, "b": 12.508, "c": 6.49, "beta": 100.72}, "sites": [["K", "4e", 0, 0.2444, 0.25], ["Li", "4e", 0, 0.9297, 0.25], ["Ti", "4e", 0, 0.5569, 0.25], ["S", "4e", 0, 0.7334, 0.25], ["S", "8f", 0.238, 0.467, 0.5049]], "relaxed_in": "r²SCAN", "starting_structure": "a calculated one, made by putting other elements into a structure from the Materials Project or the Crystallography Open Database and relaxing it with the learned potential PET-OMat"}, "values": {"r²SCAN_gap_without_the_coupling_eV": 1.32, "r²SCAN_gap_with_the_coupling_eV": 1.32, "valence_top_at": "Γ", "conduction_bottom_at": "Γ", "valence_spin_splitting_meV": 0, "valence_spin_splitting_coefficient_α_eV_Å": 0, "conduction_spin_splitting_meV": 0, "conduction_spin_splitting_coefficient_α_eV_Å": 0}, "ground_state": {"method": "r²SCAN", "program": "dft", "energy_above_hull_meV_per_atom": 0, "magnetic_order": "none"}, "notes_on_the_results": {"notes": ["Without the coupling, neither edge is a threefold level that lies clear of the other bands, so no split-off energy is given."]}, "run_times": {"this_property": ["r²SCAN+SOC single point with band energies (12 atoms, 36 k-points, with a search for the band edges over many further k-points): 10 s on 16 vCPUs (Intel Xeon)."]}}